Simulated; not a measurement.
{"formula": "Rb2CuNiO4", "space_group": "Fdd2", "property": "relaxed structure and formation energy", "method": {"name": "r²SCAN+U (U = 2.4 eV on Ni)", "program": "dft", "known_error": "On oxides and halides with a U in our tests, it missed measured formation enthalpies by 0.03 eV per atom and volumes by 1% on average. Its competing phases and elements may have used any of our builds. Put on one zero, their energies agreed within 0.13 meV per atom in nine of ten, but about one magnetic run in fifty ended in another state."}, "notes": ["A learned potential took the relaxation's first steps, and DFT finished it. No distortion of lower symmetry was looked for, except any that an order of spins or orbitals brings, so the crystal may be unstable against one.", "The hull is built from a list of measured and predicted phases of these elements, in the same method. Most of those were relaxed by a learned potential and then loosely by DFT, which in a few left the potential's cell as it was.", "The energies of the metals with a U, and of O₂, F₂ and Cl₂, each have a shift that is fitted to measured formation enthalpies.", "A label such as Rb1 counts that element's sites, in the structure's order.", "The formation energy is relative to bcc Rb, fcc Cu, Ni's fitted energy and O₂'s fitted energy.", "Our list of phases has no other structure of this formula, so none was compared.", "r²SCAN binds monovalent Cu in oxides too weakly against divalent Cu and the metal, by about 0.1 eV for each Cu atom in our test against measurement. So it makes Cu₂O unstable against CuO and Cu, though the real one is stable.", "Its gap is called direct or indirect in the zone of the magnetic cell, which is twice as large as the crystal's primitive cell and folds its bands.", "In our tests on oxides, the gap in r²SCAN with a U missed measured ones by 0.5 eV on average, and was about as often too wide as too narrow.", "r²SCAN+U can choose the wrong magnetic order, or give one to a crystal that really has none.", "With a U, an order of the d orbitals can distort a crystal far more than it really does."], "caution": "Some of these results are doubtful; see the notes after them.", "structure": {"cell": {"a": 5.364, "b": 13.426, "c": 18.799}, "sites": [["Rb", "8a", 0, 0, 0], ["Rb", "8a", 0, 0, 0.3359], ["Cu", "8a", 0, 0, 0.1675], ["Ni", "8a", 0, 0, 0.6661], ["O", "16b", 0.0039, 0.3391, 0.9209], ["O", "16b", 0.0053, 0.3422, 0.4135]], "relaxed_in": "r²SCAN+U (U = 2.4 eV on Ni)", "before_relaxation": {"source": "a calculated one from the Alexandria database", "space_group": "Fddd", "origin_choice": 2, "cell": {"a": 5.42, "b": 13.558, "c": 19.127}, "sites": [["Rb", "16g", 0.125, 0.125, 0.2937], ["Cu", "8a", 0.125, 0.125, 0.125], ["Ni", "8b", 0.125, 0.125, 0.625], ["O", "32h", 0.1237, 0.2838, 0.872]]}}, "values": {"formation_energy_eV_per_atom": -1.123, "energy_above_hull_meV_per_atom": 99, "band_gap_eV": 1.27, "gap_is_direct": true, "least_direct_gap_eV": 1.27, "density_g_per_cm3": 3.5, "volume_Å3_per_atom": 21.16, "magnetic_order": "antiferromagnetic", "kind_of_order_is_decided_in_this_method": true, "net_moment_μB_per_formula_unit": 0.0, "dimensions_of_bonding": 3, "is_polar": false, "nearest_neighbours_Å": {"Ni–O": 1.78, "Cu–O": 1.81, "Rb–O": 2.67}, "neighbours": {"Rb1": "10 O (2 at 2.67 and 8 at 3.56 to 3.77 Å, the nearest two 105° apart) and 1 Cu at 3.15 Å", "Rb2": "10 O (2 at 2.69 and 8 at 3.59 to 3.74 Å, the nearest two 107° apart) and 1 Cu at 3.17 Å", "Cu": "4 O at 1.81 Å [CuO₄ square, angles 85 to 95°]", "Ni": "4 O (2 at 1.78 and 2 at 1.85 Å) [NiO₄ square, angles 84 to 96°]", "O1": "1 Ni at 1.78 Å, 1 Cu at 1.81 Å (Ni–O–Cu 96°) and 5 Rb (1 at 2.69 and 4 at 3.59 to 3.77 Å)", "O2": "1 Cu at 1.81 Å, 1 Ni at 1.85 Å (Cu–O–Ni 94°) and 5 Rb (1 at 2.67 and 4 at 3.56 to 3.74 Å)"}, "shortest_distances_of_other_pairs_Å": {"Cu–Ni": 2.68, "Rb–Ni": 3.92, "Rb–Rb": 3.96}, "lowest_mixture_of_other_formulas": [{"formula": "RbCuO2", "space_group": "Cmcm", "share_of_atoms": 0.5, "formation_energy_eV_per_atom": -1.213, "structure_is_from": "the Materials Project"}, {"formula": "Rb4Ni3O6", "space_group": "P1", "share_of_atoms": 0.325, "formation_energy_eV_per_atom": -1.278, "structure_is_by_analogy": true}, {"formula": "NiO", "space_group": "Fm-3m", "share_of_atoms": 0.1, "formation_energy_eV_per_atom": -1.234, "structure_is_from": "the Materials Project"}, {"formula": "RbO2", "space_group": "I4/mmm", "share_of_atoms": 0.075, "formation_energy_eV_per_atom": -1.022, "structure_is_from": "the Materials Project"}], "energy_above_that_mixture_meV_per_atom": 99}, "notes_on_the_results": {"notes": ["The crystal's structure is within 0.1 Å of space group Fddd.", "The crystal's relaxation began in space group Fddd with 16 atoms in the primitive cell, and didn't keep that symmetry.", "Through its 4 O, Cu shares edges with 2 Ni. Through its 4 O, Ni shares edges with 2 Cu. That count leaves out Rb.", "Occupations of the d shells' natural orbitals, out of 1 for each spin, with U = 2.4 eV on Ni: Ni, majority 1.00 × 3, 0.96, 0.58 and minority 1.00 × 2, 0.96, 0.44, 0.24.", "The electrons with a U may settle in several states, and this is the lowest that a search found in this cell. The orbitals with a U have less symmetry than the starting structure, and the atoms were free to follow."]}, "run_times": {"relaxation_and_ground_state": ["The learned potential PET-OMat, first guess at the structure, which DFT may not use (16 atoms): 8 s on 4 vCPUs (AMD EPYC).", "r²SCAN+U single point, 12 runs (16 atoms): from 21 s (45 k-points, light settings) to 85 s (45 k-points, spin-polarised) on 4 vCPUs (Intel Xeon), summing to 9.9 min.", "r²SCAN+U single point, 13 runs (spin-polarised, light settings): from 15 s (16 atoms, 80 k-points) to 2.0 min (32 atoms, 48 k-points) on 16 vCPUs (Intel Xeon), summing to 11 min.", "r²SCAN+U search for the lowest filling of the orbitals, 4 runs (spin-polarised, light settings): from 77 s (32 atoms, 6 k-points) to 5.8 min (16 atoms, 12 k-points) on 4 vCPUs (Intel Xeon), summing to 12 min.", "r²SCAN+U relaxation, 6 runs (spin-polarised): from 9 s (16 atoms, 45 k-points, 2 steps) to 3.4 min (32 atoms, 80 k-points, 2 steps) on 16 vCPUs (Intel Xeon), summing to 6.6 min.", "r²SCAN+U single point with band energies, 2 runs (32 atoms, 80 k-points, spin-polarised): 4.3 min (bands at 46 k-points) and 6.7 min (bands at 77 k-points) on 16 vCPUs (Intel Xeon).", "Together these used 9.0 vCPU-hours."]}}